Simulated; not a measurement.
{"formula": "Ba2V2Te2O11", "space_group": "P2_1/m", "property": "the band gap as a Kohn–Sham gap plus an explicit derivative discontinuity", "method": {"name": "the GLLB-SC potential, starting from the crystal as relaxed in r²SCAN", "program": "GPAW 26.7.0", "run_in": "GLLB-SC", "in_general": "Kuisma and colleagues' potential (2010) models exact exchange, and jumps when an electron is added. It runs self-consistently on the ground state's structure, in any antiferromagnetic order, without spin–orbit coupling. Against measured gaps (Tran and Blaha's list, 2017), at measured cells, ours err by 0.35 eV without bias for 29 common s–p semiconductors. They average 0.8 eV too high for 19 wide-gap insulators, and 0.9 too low for four copper(I) compounds. GPAW gives the levels and the discontinuity, and our own scripts find the band edges. Any check in JDFTx uses pseudopotentials from an atomic solver of our own, since it can't read GPAW's files."}, "values": {"band_gap_in_GLLB-SC_in_eV": 4.71, "excess_of_the_least_direct_gap_over_the_band_gap_in_GLLB-SC_in_eV": 0.02}, "structure": {"cell": {"a": 7.525, "b": 7.684, "c": 9.629, "beta": 93.81}, "sites": [["Ba", "2e", 0.1313, 0.25, 0.3556], ["Ba", "2e", 0.8662, 0.25, 0.9275], ["V", "2e", 0.3887, 0.25, 0.0754], ["V", "2e", 0.6854, 0.25, 0.5131], ["Te", "4f", 0.289, 0.0359, 0.7382], ["O", "2e", 0.1959, 0.25, 0.6464], ["O", "2e", 0.3385, 0.25, 0.8896], ["O", "2e", 0.4846, 0.25, 0.4346], ["O", "2e", 0.6145, 0.25, 0.1175], ["O", "2e", 0.6787, 0.25, 0.6832], ["O", "4f", 0.082, 0.5195, 0.8195], ["O", "4f", 0.1949, 0.5676, 0.5507], ["O", "4f", 0.2957, 0.0751, 0.1422]], "relaxed_in": "r²SCAN", "starting_structure": "a measured one from the Crystallography Open Database"}, "notes_on_the_results": {"notes": ["Band gap in GLLB-SC, by GPAW, on the structure that r²SCAN gave: 4.71 eV, indirect, from the zone-boundary point k = (0.5, 0, 0) to the zone-boundary point k = (0.5, 0, −0.5). The least direct gap is 4.73 eV, at the zone-boundary point k = (0.5, 0, 0). Here k is in the reciprocal axes of the conventional cell.", "The Kohn–Sham levels lie 3.68 eV apart, and the derivative discontinuity raises the empty ones by 1.03 eV.", "Band gap in r²SCAN itself, by our DFT code in the ground state: 3.55 eV, indirect, from the zone-boundary point k = (0.5, 0, 0) to the zone-boundary point k = (0.5, 0, −0.5)."]}, "run_times": {"this_calculation": ["GPAW, GLLB-SC ground state and band-edge search (34 atoms, 3×3×3 k-mesh): 39 min on 16 vCPUs (Intel Xeon)."]}}